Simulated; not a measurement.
{"formula": "MoN2F5", "space_group": "Immm", "property": "band gap", "method": {"name": "HSE06, without phonons or spin–orbit coupling", "program": "dft", "known_error": "In our one test on a magnet of a 4d or 5d metal HSE06's gap was about 2 eV wider than the measured one, and in 44 magnetic insulators of 3d metals it missed by 0.7 eV on average."}, "notes": ["Whether the gap is direct is judged in the zone of the magnetic cell, which is twice as large as the crystal's primitive cell and folds its bands.", "An atomic sphere holds only a third to three quarters of a 4d or 5d ion's spin.", "The remaining notes are on the crystal's structure and ground state.", "r²SCAN+U+rVV10 can choose the wrong magnetic order, or give one to a crystal that really has none.", "A U can give moments to a compound with one d electron that really has none, as it does the metal SrVO₃, and VO₂, whose ions really pair."], "caution": "The crystal's structure or ground state is in some doubt; see the notes after the results.", "structure": {"cell": {"a": 4.015, "b": 7.359, "c": 8.681}, "sites": [["Mo", "2a", 0, 0, 0], ["N", "4h", 0, 0.0743, 0.5], ["F", "2b", 0, 0.5, 0.5], ["F", "8l", 0, 0.1715, 0.1548]], "relaxed_in": "r²SCAN+U+rVV10 (U = 2.7 eV on Mo)", "starting_structure": "a calculated one from the Alexandria database"}, "values": {"band_gap_eV": 1.98, "gap_type": "indirect", "least_direct_gap_eV": 2.11, "sizes_of_the_largest_moments_within_atomic_spheres_μB": {"Mo": 0.49}}, "ground_state": {"method": "r²SCAN+U+rVV10", "program": "dft", "energy_above_hull_meV_per_atom": 50, "band_gap_eV": 1.55, "magnetic_order": "antiferromagnetic"}, "notes_on_the_results": {"notes": ["The remaining notes are on the crystal's structure and ground state.", "The gap in r²SCAN+U+rVV10 may be too narrow, but a U on Mo or W can also open a gap in a crystal that is really a metal."]}, "run_times": {"this_property": ["HSE06 single point with band energies, 2 runs (16 atoms, 45 k-points, bands at 8 k-points, spin-polarised): 30 to 35 s each on 16 vCPUs (AMD EPYC).", "PBEsol+U single point, 2 runs (16 atoms, 9 k-points, spin-polarised): 5 to 7 s each on 4 vCPUs (AMD EPYC).", "PBEsol+U search for the lowest filling of the orbitals (16 atoms, 9 k-points, spin-polarised, light settings): 19 s on 4 vCPUs (AMD EPYC).", "Together these used 19 vCPU-minutes."]}}